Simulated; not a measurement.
{"material": "TiSi on N-terminated diamond(110)", "family": "contacts to diamond", "design": {"semiconductor": "diamond", "face": "(110)", "contact": "TiSi", "termination": "N"}, "name": "TiSi on N-terminated diamond(110)", "semiconductor": "diamond", "semiconductor_face": "(110)", "contact": "TiSi", "contact_structure": "FeB type", "contact_space_group": "Pnma", "spin": "none, so any magnetic order is left out", "terminating_element": "N", "segregated_element": null, "method": "Periodic cells of alternating semiconductor and contact, each with two interfaces and its own orientation of the contact, which takes the strain. The learned potential PET-MAD chose each cell's endings and arrangement. Our DFT code then relaxed all but the semiconductor's middle in r²SCAN (PAW, 480 eV). A barrier joins r²SCAN's Fermi level to the bulk's HSE06 band edges through the electrostatic potential in that middle, with spin–orbit coupling in the valence edge. It and the interface energy are means of the cell's two interfaces. The interface energy is against the bulk semiconductor and the strained contact, whose strain energy is the learned potential's, at the chemical potentials given, which are in the middle of any range that is left free, and against the pure element for any added atoms. That with no reservoir has each cell at the potentials that favour it least, of those that the two crystals allow. A relaxation has settled once its forces are under 0.12 eV/Å and the next step promises under 0.03 eV, or once they are under 0.35 eV/Å and two steps have gained under 0.03 eV.", "check_against_measurements": {"summary": "This method failed its comparison with measurements on such contacts. Against published hole barriers of 38 contacts on bare or terminated diamond, it was 0.62 eV off (root mean square), and 0.31 eV too high on average. The difference between two contacts or terminations was 0.66 eV off, which ties with the 0.67 eV of predicting none. Compounds and interface energies are unchecked. That comparison came before terminated faces were made to keep their order, and a rerun of most of those cases was no better. The calculated gap is 5.30 eV, against a measured 5.47 (as quoted by Baumann and Nemanich, Journal of Applied Physics 83, 2072, 1998). So these values are this method's, and aren't known to be a real contact's.", "properties": {}}, "notes": ["every interface is clean and at 0 K; the search lets the outer 3 to 4 Å of each crystal mix, which for a reactive metal can take up most or all of the contact, as that may be only 11 Å thick", "the search is short and can miss the lowest arrangement, and the barriers have no image lowering or band bending", "the k-mesh is shifted to leave out the zone's centre, so states at a band's very edge aren't sampled; a negative barrier means that the Fermi level lies in the band, and its size is rough", "VASP supplied the band edges' small steps from the k-mesh to the true extrema, and the spin–orbit shift", "each face has one terminating atom for each of its outer atoms, and the search favoured arrangements that keep that layer on it under the contact"], "electron_barrier_eV": 2.52, "hole_barrier_eV": 2.78, "hse06_band_gap_eV": 5.3, "interface_energy_J_per_m2": 4.51, "interface_energy_with_no_reservoir_J_per_m2": 5.23, "values_are": "means over the cells", "cells_without_a_result": 0, "barrier_standard_error_eV": 0.18, "barrier_standard_error_is": "from these cells' scatter", "chemical_potentials_against_the_elements_eV": {"C": 0.0, "Ti": -0.8, "Si": -0.8}, "cells": [{"contact_face": "(100)", "contact_strains_percent": [0.9, -2.0], "area_angstrom2": 35.9, "formula": "C104N16Si20Ti24", "electron_barrier_eV": 2.33, "hole_barrier_eV": 2.96, "interface_energy_J_per_m2": 4.43, "k_mesh": [6, 6, 1], "largest_force_eV_per_angstrom": 0.252, "relaxation_settled": true, "thickest_mixed_layer_angstrom": 0.0, "contact_atoms": 44, "contact_atoms_over_3.6_angstrom_from_the_semiconductors": 36, "structure_from_the_learned_potential": {"lattice_angstrom": [[5.035, 3.561, 0.0], [-5.035, 3.561, 0.0], [1.338, 1.844, 37.361]], "species": ["Si", "Si", "Si", "Si", "Ti", "Ti", "Ti", "Ti", "N", "N", "N", "N", "N", "N", "N", "N", "C", "C", "C", "C", "C", "C", "C", "C", "C", "C", "C", "C", "C", "C", "C", "C", "C", "C", "C", "C", "C", "C", "C", "C", "C", "C", "C", "C", "C", "C", "C", "C", "C", "C", "C", "C", "C", "C", "C", "C", "C", "C", "C", "C", "C", "C", "C", "C", "C", "C", "C", "C", "C", "C", "C", "C", "C", "C", "C", "C", "C", "C", "C", "C", "C", "C", "C", "C", "C", "C", "C", "C", "C", "C", "C", "C", "C", "C", "C", "C", "C", "C", "C", "C", "C", "C", "C", "C", "C", "C", "C", "C", "C", "C", "C", "C", "C", "C", "C", "C", "C", "C", "C", "C", "N", "N", "N", "N", "N", "N", "N", "N", "Ti", "Ti", "Ti", "Ti", "Si", "Si", "Si", "Si", "Ti", "Ti", "Ti", "Ti", "Si", "Si", "Si", "Si", "Ti", "Ti", "Ti", "Ti", "Si", "Si", "Si", "Si", "Ti", "Ti", "Ti", "Ti", "Si", "Si", "Si", "Si", "Ti", "Ti", "Ti", "Ti"], "cartesian_positions_angstrom": [[0.845, 5.783, -11.658], [0.889, 2.267, -11.57], [4.364, 4.02, -11.227], [-0.711, 4.018, -11.159], [2.039, 4.153, -9.889], [-3.233, 3.887, -9.884], [-0.688, 2.182, -9.415], [-0.57, 5.833, -9.416], [2.971, 3.25, -8.277], [0.82, 1.184, -8.275], [0.947, 4.616, -8.205], [-2.191, 3.398, -8.194], [3.396, 4.57, -8.188], [-4.638, 3.424, -8.187], [-0.014, 3.627, -7.998], [-1.228, 4.387, -7.989], [2.57, 2.626, -6.993], [1.216, 1.822, -6.994], [1.252, 5.341, -6.925], [-2.489, 2.665, -6.92], [0.081, 6.258, -6.893], [-1.315, 1.751, -6.896], [-0.005, 2.707, -6.832], [-1.238, 5.313, -6.836], [2.527, 3.546, -5.699], [1.268, 0.903, -5.696], [-2.517, 3.577, -5.674], [3.775, 4.428, -5.672], [0.018, 0.024, -5.669], [1.279, 4.432, -5.678], [0.002, 3.566, -5.607], [-1.245, 4.455, -5.613], [2.524, 2.666, -4.416], [-2.523, 2.666, -4.409], [1.265, 1.79, -4.415], [0.009, 6.232, -4.406], [1.264, 5.34, -4.416], [-1.261, 1.779, -4.406], [0.003, 2.663, -4.386], [-1.253, 5.348, -4.384], [-2.518, 3.561, -3.147], [1.259, 4.451, -3.147], [0.0, 0.0, -3.147], [-1.259, 4.451, -3.147], [0.0, 3.561, -3.147], [-1.259, 0.89, -3.147], [2.518, 3.561, -3.147], [1.259, 0.89, -3.147], [-1.259, 5.341, -1.888], [-2.518, 2.67, -1.888], [1.259, 1.78, -1.888], [0.0, 6.231, -1.888], [1.259, 5.341, -1.888], [0.0, 2.67, -1.888], [-1.259, 1.78, -1.888], [2.518, 2.67, -1.888], [0.0, 0.0, -0.629], [-1.259, 4.451, -0.629], [2.518, 3.561, -0.629], [1.259, 0.89, -0.629], [-2.518, 3.561, -0.629], [1.259, 4.451, -0.629], [0.0, 3.561, -0.629], [-1.259, 0.89, -0.629], [1.259, 1.78, 0.629], [0.0, 6.231, 0.629], [-1.259, 1.78, 0.629], [2.518, 2.67, 0.629], [-1.259, 5.341, 0.629], [-2.518, 2.67, 0.629], [1.259, 5.341, 0.629], [0.0, 2.67, 0.629], [2.518, 3.561, 1.888], [1.259, 0.89, 1.888], [0.0, 3.561, 1.888], [-1.259, 0.89, 1.888], [0.0, 0.0, 1.888], [-1.259, 4.451, 1.888], [-2.518, 3.561, 1.888], [1.259, 4.451, 1.888], [-1.259, 1.78, 3.147], [2.518, 2.67, 3.147], [1.259, 5.341, 3.147], [0.0, 2.67, 3.147], [1.259, 1.78, 3.147], [0.0, 6.231, 3.147], [-1.259, 5.341, 3.147], [-2.518, 2.67, 3.147], [1.252, 4.45, 4.398], [-2.514, 3.556, 4.404], [3.776, 4.444, 4.407], [-3.781, 4.447, 4.407], [-1.255, 4.451, 4.416], [2.516, 3.554, 4.403], [-0.004, 3.562, 4.403], [-0.007, -0.001, 4.426], [-2.523, 2.663, 5.653], [1.247, 5.341, 5.651], [2.529, 2.667, 5.649], [1.25, 1.78, 5.662], [-0.001, 2.677, 5.669], [-1.25, 5.339, 5.681], [-1.246, 1.785, 5.671], [-0.006, 6.236, 5.712], [2.541, 3.569, 6.88], [1.266, 4.442, 6.881], [-2.536, 3.563, 6.882], [-3.784, 4.447, 6.918], [0.001, 3.567, 6.949], [-1.272, 4.433, 6.947], [-1.241, 0.91, 6.961], [-0.003, 7.123, 7.028], [2.56, 2.699, 8.084], [-2.564, 2.715, 8.117], [1.258, 1.791, 8.13], [1.272, 5.272, 8.125], [0.045, 2.682, 8.233], [-1.322, 5.287, 8.231], [-1.28, 1.863, 8.247], [-0.002, 6.023, 8.424], [2.619, 3.612, 9.264], [1.422, 4.337, 9.273], [-2.708, 3.647, 9.304], [1.215, 1.008, 9.33], [-1.461, 1.105, 9.484], [-1.675, 4.594, 9.508], [0.417, 3.377, 9.529], [0.11, 6.128, 9.974], [1.953, 2.287, 10.733], [-3.062, 2.199, 10.764], [-0.341, 0.507, 11.118], [-0.492, 4.349, 11.145], [-2.873, 4.076, 12.483], [2.184, 4.058, 12.521], [0.584, 2.315, 12.939], [0.645, 5.852, 13.038], [-1.756, 5.854, 13.911], [-1.76, 2.308, 13.912], [0.768, 4.062, 14.896], [-4.265, 4.095, 14.878], [-1.837, 4.08, 15.746], [3.201, 4.081, 15.74], [-0.377, 5.863, 16.342], [-0.385, 2.298, 16.354], [2.044, 2.3, 17.198], [-2.993, 2.297, 17.204], [-0.47, 4.082, 18.188], [-0.47, 0.516, 18.189], [-2.895, 4.081, 19.05], [2.142, 4.08, 19.053], [0.682, 5.86, 19.657], [0.68, 2.3, 19.653], [-1.745, 5.858, 20.519], [-1.744, 2.301, 20.519], [0.777, 4.076, 21.508], [-4.258, 4.081, 21.504], [-1.839, 4.079, 22.368], [3.202, 4.082, 22.358], [-0.373, 5.861, 22.952], [-0.375, 2.299, 22.963], [2.062, 2.315, 23.839], [-2.981, 2.286, 23.837], [-0.471, 4.088, 24.783], [-0.474, 0.504, 24.786]]}, "structure_relaxed_in_r2scan": {"lattice_angstrom": [[5.035, 3.561, 0.0], [-5.035, 3.561, 0.0], [1.308, 1.841, 37.212]], "species": ["Si", "Si", "Si", "Si", "Ti", "Ti", "Ti", "Ti", "N", "N", "N", "N", "N", "N", "N", "N", "C", "C", "C", "C", "C", "C", "C", "C", "C", "C", "C", "C", "C", "C", "C", "C", "C", "C", "C", "C", "C", "C", "C", "C", "C", "C", "C", "C", "C", "C", "C", "C", "C", "C", "C", "C", "C", "C", "C", "C", "C", "C", "C", "C", "C", "C", "C", "C", "C", "C", "C", "C", "C", "C", "C", "C", "C", "C", "C", "C", "C", "C", "C", "C", "C", "C", "C", "C", "C", "C", "C", "C", "C", "C", "C", "C", "C", "C", "C", "C", "C", "C", "C", "C", "C", "C", "C", "C", "C", "C", "C", "C", "C", "C", "C", "C", "C", "C", "C", "C", "C", "C", "C", "C", "N", "N", "N", "N", "N", "N", "N", "N", "Ti", "Ti", "Ti", "Ti", "Si", "Si", "Si", "Si", "Ti", "Ti", "Ti", "Ti", "Si", "Si", "Si", "Si", "Ti", "Ti", "Ti", "Ti", "Si", "Si", "Si", "Si", "Ti", "Ti", "Ti", "Ti", "Si", "Si", "Si", "Si", "Ti", "Ti", "Ti", "Ti"], "cartesian_positions_angstrom": [[0.872, 5.792, -11.642], [0.876, 2.242, -11.602], [4.356, 4.003, -11.243], [-0.691, 4.004, -11.161], [2.017, 4.066, -9.937], [-3.184, 3.952, -9.934], [-0.645, 2.129, -9.45], [-0.594, 5.863, -9.446], [2.969, 3.276, -8.254], [0.838, 1.176, -8.256], [0.952, 4.603, -8.199], [-2.195, 3.393, -8.199], [3.394, 4.597, -8.166], [-4.637, 3.417, -8.171], [-0.013, 3.624, -7.998], [-1.235, 4.384, -7.99], [2.574, 2.627, -6.985], [1.211, 1.824, -6.986], [1.252, 5.336, -6.933], [-2.498, 2.672, -6.928], [0.084, 6.259, -6.908], [-1.33, 1.753, -6.907], [-0.01, 2.708, -6.842], [-1.243, 5.307, -6.839], [2.528, 3.542, -5.698], [1.259, 0.909, -5.695], [-2.522, 3.579, -5.675], [3.773, 4.438, -5.67], [0.011, 0.018, -5.669], [1.271, 4.434, -5.674], [-0.005, 3.559, -5.612], [-1.247, 4.454, -5.611], [2.527, 2.668, -4.415], [-2.52, 2.675, -4.414], [1.268, 1.788, -4.415], [0.007, 6.235, -4.408], [1.268, 5.342, -4.415], [-1.258, 1.782, -4.406], [0.007, 2.668, -4.386], [-1.253, 5.343, -4.385], [-2.518, 3.561, -3.147], [1.259, 4.451, -3.147], [0.0, 0.0, -3.147], [-1.259, 4.451, -3.147], [0.0, 3.561, -3.147], [-1.259, 0.89, -3.147], [2.518, 3.561, -3.147], [1.259, 0.89, -3.147], [-1.259, 5.341, -1.888], [-2.518, 2.67, -1.888], [1.259, 1.78, -1.888], [0.0, 6.231, -1.888], [1.259, 5.341, -1.888], [0.0, 2.67, -1.888], [-1.259, 1.78, -1.888], [2.518, 2.67, -1.888], [0.0, 0.0, -0.629], [-1.259, 4.451, -0.629], [2.518, 3.561, -0.629], [1.259, 0.89, -0.629], [-2.518, 3.561, -0.629], [1.259, 4.451, -0.629], [0.0, 3.561, -0.629], [-1.259, 0.89, -0.629], [1.259, 1.78, 0.629], [0.0, 6.231, 0.629], [-1.259, 1.78, 0.629], [2.518, 2.67, 0.629], [-1.259, 5.341, 0.629], [-2.518, 2.67, 0.629], [1.259, 5.341, 0.629], [0.0, 2.67, 0.629], [2.518, 3.561, 1.888], [1.259, 0.89, 1.888], [0.0, 3.561, 1.888], [-1.259, 0.89, 1.888], [0.0, 0.0, 1.888], [-1.259, 4.451, 1.888], [-2.518, 3.561, 1.888], [1.259, 4.451, 1.888], [-1.259, 1.78, 3.147], [2.518, 2.67, 3.147], [1.259, 5.341, 3.147], [0.0, 2.67, 3.147], [1.259, 1.78, 3.147], [0.0, 6.231, 3.147], [-1.259, 5.341, 3.147], [-2.518, 2.67, 3.147], [1.252, 4.455, 4.402], [-2.513, 3.56, 4.399], [3.784, 4.453, 4.41], [-3.776, 4.451, 4.406], [-1.252, 4.451, 4.41], [2.521, 3.565, 4.398], [-0.001, 3.56, 4.406], [0.0, 0.002, 4.423], [-2.52, 2.664, 5.648], [1.248, 5.344, 5.657], [2.528, 2.678, 5.648], [1.254, 1.783, 5.656], [0.002, 2.674, 5.67], [-1.257, 5.34, 5.676], [-1.245, 1.783, 5.678], [-0.008, 6.235, 5.711], [2.545, 3.585, 6.87], [1.267, 4.445, 6.88], [-2.531, 3.558, 6.882], [-3.777, 4.45, 6.907], [0.007, 3.564, 6.942], [-1.265, 4.43, 6.936], [-1.235, 0.917, 6.965], [0.003, 7.124, 7.026], [2.567, 2.711, 8.071], [-2.559, 2.716, 8.127], [1.265, 1.791, 8.132], [1.275, 5.269, 8.132], [0.05, 2.681, 8.23], [-1.322, 5.292, 8.217], [-1.276, 1.856, 8.257], [-0.001, 6.018, 8.453], [2.616, 3.606, 9.246], [1.422, 4.34, 9.278], [-2.71, 3.65, 9.294], [1.199, 0.993, 9.312], [-1.457, 1.087, 9.484], [-1.672, 4.594, 9.488], [0.414, 3.379, 9.517], [0.091, 6.119, 9.957], [1.969, 2.281, 10.751], [-3.073, 2.173, 10.786], [-0.344, 0.487, 11.177], [-0.526, 4.376, 11.143], [-2.869, 4.05, 12.507], [2.195, 4.029, 12.542], [0.6, 2.286, 12.937], [0.632, 5.831, 13.025], [-1.763, 5.836, 13.897], [-1.769, 2.281, 13.895], [0.796, 4.05, 14.919], [-4.248, 4.074, 14.896], [-1.821, 4.061, 15.729], [3.218, 4.061, 15.73], [-0.377, 5.842, 16.323], [-0.39, 2.282, 16.332], [2.031, 2.281, 17.132], [-3.0, 2.28, 17.137], [-0.483, 4.066, 18.169], [-0.484, 0.501, 18.17], [-2.906, 4.064, 18.989], [2.128, 4.063, 18.989], [0.693, 5.844, 19.59], [0.692, 2.283, 19.589], [-1.732, 5.844, 20.406], [-1.732, 2.285, 20.404], [0.783, 4.064, 21.443], [-4.253, 4.064, 21.441], [-1.838, 4.063, 22.252], [3.202, 4.068, 22.246], [-0.397, 5.845, 22.841], [-0.398, 2.282, 22.85], [2.039, 2.297, 23.671], [-3.002, 2.279, 23.684], [-0.477, 4.07, 24.671], [-0.481, 0.49, 24.675]]}}, {"contact_face": "(100)", "contact_strains_percent": [0.9, -2.0], "area_angstrom2": 53.8, "formula": "C144N24Si30Ti36", "electron_barrier_eV": 2.7, "hole_barrier_eV": 2.6, "interface_energy_J_per_m2": 4.59, "k_mesh": [4, 4, 1], "largest_force_eV_per_angstrom": 0.211, "relaxation_settled": true, "thickest_mixed_layer_angstrom": 0.0, "contact_atoms": 66, "contact_atoms_over_3.6_angstrom_from_the_semiconductors": 54, "structure_from_the_learned_potential": {"lattice_angstrom": [[5.035, 3.561, 0.0], [-5.035, 7.121, 0.0], [4.315, -0.921, 36.249]], "species": ["Si", "Si", "Si", "Si", "Si", "Si", "Ti", "Ti", "Ti", "Ti", "Ti", "Ti", "N", "N", "N", "N", "N", "N", "N", "N", "N", "N", "N", "N", "C", "C", "C", "C", "C", "C", "C", "C", "C", "C", "C", "C", "C", "C", "C", "C", "C", "C", "C", "C", "C", "C", "C", "C", "C", "C", "C", "C", "C", "C", "C", "C", "C", "C", "C", "C", "C", "C", "C", "C", "C", "C", "C", "C", "C", "C", "C", "C", "C", "C", "C", "C", "C", "C", "C", "C", "C", "C", "C", "C", "C", "C", "C", "C", "C", "C", "C", "C", "C", "C", "C", "C", "C", "C", "C", "C", "C", "C", "C", "C", "C", "C", "C", "C", "C", "C", "C", "C", "C", "C", "C", "C", "C", "C", "C", "C", "C", "C", "C", "C", "C", "C", "C", "C", "C", "C", "C", "C", "C", "C", "C", "C", "C", "C", "C", "C", "C", "C", "C", "C", "C", "C", "C", "C", "C", "C", "C", "C", "C", "C", "C", "C", "C", "C", "C", "C", "C", "C", "C", "C", "C", "C", "C", "C", "N", "N", "N", "N", "N", "N", "N", "N", "N", "N", "N", "N", "Ti", "Ti", "Ti", "Ti", "Ti", "Ti", "Si", "Si", "Si", "Si", "Si", "Si", "Ti", "Ti", "Ti", "Ti", "Ti", "Ti", "Si", "Si", "Si", "Si", "Si", "Si", "Ti", "Ti", "Ti", "Ti", "Ti", "Ti", "Si", "Si", "Si", "Si", "Si", "Si", "Ti", "Ti", "Ti", "Ti", "Ti", "Ti", "Si", "Si", "Si", "Si", "Si", "Si", "Ti", "Ti", "Ti", "Ti", "Ti", "Ti"], "cartesian_positions_angstrom": [[2.284, 2.862, -11.764], [0.687, 8.888, -11.731], [-1.092, 3.992, -11.691], [-1.534, 7.886, -11.436], [1.768, 6.752, -11.255], [0.136, 1.935, -11.159], [0.687, 4.543, -9.863], [4.05, 3.314, -9.788], [-2.068, 5.701, -9.744], [-2.829, 8.654, -9.553], [0.114, 7.72, -9.543], [-1.664, 2.366, -9.462], [-0.194, 6.119, -8.675], [-1.106, 8.758, -8.491], [2.183, 3.304, -8.299], [1.789, 4.64, -8.278], [-0.361, 3.486, -8.222], [-2.706, 6.984, -8.12], [1.404, 8.115, -8.106], [4.096, 4.593, -8.099], [0.083, 0.141, -8.004], [-1.442, 4.358, -8.007], [2.429, 7.14, -7.965], [-3.73, 7.933, -7.958], [-0.024, 6.005, -7.155], [-1.239, 9.046, -7.069], [1.324, 5.279, -6.977], [2.478, 2.697, -6.958], [-0.039, 2.698, -6.908], [-3.763, 5.351, -6.894], [-2.53, 6.23, -6.885], [0.019, 9.855, -6.872], [-1.301, 5.273, -6.868], [-1.229, 1.785, -6.869], [1.273, 1.782, -6.836], [2.49, 6.228, -6.816], [-0.007, 7.114, -5.789], [-1.25, 8.01, -5.774], [2.506, 3.57, -5.678], [1.26, 4.438, -5.687], [1.244, 7.995, -5.675], [-2.509, 7.135, -5.669], [0.0, 3.569, -5.655], [3.773, 4.449, -5.645], [-1.275, 4.44, -5.62], [-5.028, 7.132, -5.618], [1.256, 0.907, -5.605], [2.508, 7.104, -5.603], [-0.005, 6.236, -4.453], [-1.244, 8.897, -4.441], [1.248, 5.342, -4.422], [2.531, 2.663, -4.415], [-2.513, 6.232, -4.404], [1.248, 8.894, -4.402], [-1.256, 5.345, -4.397], [-0.003, 2.668, -4.392], [-1.268, 1.778, -4.393], [0.002, 9.79, -4.393], [1.266, 1.789, -4.38], [2.503, 6.226, -4.378], [-2.518, 7.121, -3.147], [1.259, 8.011, -3.147], [2.518, 3.561, -3.147], [-3.777, 8.011, -3.147], [0.0, 3.561, -3.147], [3.777, 4.451, -3.147], [0.0, 7.121, -3.147], [-1.259, 4.451, -3.147], [0.0, 0.0, -3.147], [-1.259, 8.011, -3.147], [-2.518, 3.561, -3.147], [1.259, 4.451, -3.147], [-1.259, 8.902, -1.888], [-2.518, 6.231, -1.888], [3.777, 5.341, -1.888], [2.518, 2.67, -1.888], [1.259, 5.341, -1.888], [0.0, 2.67, -1.888], [-3.777, 5.341, -1.888], [0.0, 6.231, -1.888], [1.259, 1.78, -1.888], [0.0, 9.792, -1.888], [-1.259, 5.341, -1.888], [2.518, 6.231, -1.888], [0.0, 0.0, -0.629], [-1.259, 8.011, -0.629], [0.0, 3.561, -0.629], [3.777, 4.451, -0.629], [-2.518, 3.561, -0.629], [1.259, 4.451, -0.629], [-2.518, 7.121, -0.629], [1.259, 8.011, -0.629], [2.518, 3.561, -0.629], [1.259, 0.89, -0.629], [0.0, 7.121, -0.629], [-1.259, 4.451, -0.629], [1.259, 1.78, 0.629], [0.0, 9.792, 0.629], [1.259, 5.341, 0.629], [0.0, 2.67, 0.629], [-1.259, 5.341, 0.629], [2.518, 6.231, 0.629], [-1.259, 8.902, 0.629], [-2.518, 6.231, 0.629], [-1.259, 1.78, 0.629], [2.518, 2.67, 0.629], [-3.777, 5.341, 0.629], [0.0, 6.231, 0.629], [2.518, 3.561, 1.888], [1.259, 0.89, 1.888], [-2.518, 3.561, 1.888], [1.259, 4.451, 1.888], [0.0, 7.121, 1.888], [-1.259, 4.451, 1.888], [0.0, 0.0, 1.888], [-1.259, 8.011, 1.888], [0.0, 3.561, 1.888], [3.777, 4.451, 1.888], [-2.518, 7.121, 1.888], [1.259, 8.011, 1.888], [-1.259, 1.78, 3.147], [2.518, 2.67, 3.147], [-1.259, 5.341, 3.147], [2.518, 6.231, 3.147], [-3.777, 5.341, 3.147], [0.0, 6.231, 3.147], [1.259, 1.78, 3.147], [0.0, 9.792, 3.147], [1.259, 5.341, 3.147], [0.0, 2.67, 3.147], [-1.259, 8.902, 3.147], [-2.518, 6.231, 3.147], [1.262, 4.448, 4.387], [2.53, 3.567, 4.382], [-1.258, 4.441, 4.379], [-3.771, 8.012, 4.394], [0.004, 7.127, 4.388], [0.002, 3.552, 4.402], [-1.247, 8.018, 4.401], [-2.52, 7.115, 4.407], [3.781, 4.447, 4.423], [-2.518, 3.564, 4.424], [1.254, 8.015, 4.446], [0.01, 10.687, 4.439], [2.535, 2.685, 5.607], [1.273, 1.794, 5.618], [-1.258, 5.323, 5.604], [-0.009, 6.218, 5.613], [1.266, 5.349, 5.638], [-0.008, 2.658, 5.667], [-2.524, 6.217, 5.672], [-1.234, 8.919, 5.669], [2.524, 6.223, 5.687], [3.764, 5.356, 5.69], [1.252, 8.911, 5.774], [0.011, 9.808, 5.782], [2.547, 3.571, 6.812], [-1.264, 4.457, 6.843], [1.308, 0.963, 6.869], [1.23, 4.453, 6.862], [-0.018, 7.059, 6.867], [-2.5, 7.121, 6.888], [0.04, 3.543, 6.907], [-1.268, 8.004, 6.887], [-2.469, 3.543, 6.958], [3.71, 4.511, 6.982], [1.242, 7.874, 7.071], [0.026, 0.23, 7.161], [-1.301, 5.435, 7.954], [2.611, 2.664, 7.966], [1.444, 1.886, 8.006], [-0.073, 6.093, 8.001], [0.945, 5.199, 8.099], [-2.32, 6.376, 8.124], [-1.405, 8.802, 8.105], [0.361, 2.751, 8.217], [3.243, 5.16, 8.275], [2.858, 6.494, 8.299], [1.11, 8.155, 8.496], [-4.829, 7.236, 8.685], [1.665, 3.862, 9.46], [-2.197, 4.697, 9.546], [-0.109, 9.196, 9.54], [-2.964, 7.664, 9.738], [0.978, 6.483, 9.795], [-0.686, 1.699, 9.853], [-0.133, 4.294, 11.158], [3.273, 3.041, 11.251], [-3.496, 5.468, 11.43], [1.097, 2.242, 11.687], [-0.678, 8.03, 11.733], [-2.28, 3.372, 11.762], [1.941, 4.705, 12.651], [-4.791, 7.135, 12.684], [-1.406, 5.844, 12.721], [-0.546, 2.938, 13.62], [-2.262, 8.879, 13.653], [1.089, 7.675, 13.685], [3.587, 4.049, 14.508], [-3.127, 6.422, 14.51], [0.251, 5.224, 14.519], [2.413, 6.013, 15.107], [0.719, 1.266, 15.114], [-0.967, 7.19, 15.127], [1.534, 3.544, 15.974], [-0.152, 9.481, 15.964], [-1.828, 4.733, 15.971], [-0.986, 1.772, 16.956], [-2.67, 7.707, 16.961], [0.699, 6.519, 16.954], [3.244, 3.046, 17.82], [-3.474, 5.421, 17.818], [-0.114, 4.237, 17.821], [-2.278, 3.452, 18.426], [1.075, 2.266, 18.424], [-0.602, 8.196, 18.423], [1.952, 4.722, 19.282], [-4.767, 7.096, 19.287], [-1.416, 5.91, 19.289], [-0.565, 2.947, 20.282], [-2.252, 8.883, 20.272], [1.111, 7.695, 20.274], [3.598, 4.043, 21.132], [-3.131, 6.418, 21.139], [0.25, 5.241, 21.119], [2.41, 6.01, 21.734], [0.731, 1.261, 21.736], [-0.968, 7.206, 21.724], [1.543, 3.549, 22.595], [-0.173, 9.489, 22.626], [-1.805, 4.754, 22.561], [-0.963, 1.735, 23.557], [-2.656, 7.726, 23.589], [0.689, 6.589, 23.519]]}, "structure_relaxed_in_r2scan": {"lattice_angstrom": [[5.035, 3.561, 0.0], [-5.035, 7.121, 0.0], [4.136, -1.068, 36.116]], "species": ["Si", "Si", "Si", "Si", "Si", "Si", "Ti", "Ti", "Ti", "Ti", "Ti", "Ti", "N", "N", "N", "N", "N", "N", "N", "N", "N", "N", "N", "N", "C", "C", "C", "C", "C", "C", "C", "C", "C", "C", "C", "C", "C", "C", "C", "C", "C", "C", "C", "C", "C", "C", "C", "C", "C", "C", "C", "C", "C", "C", "C", "C", "C", "C", "C", "C", "C", "C", "C", "C", "C", "C", "C", "C", "C", "C", "C", "C", "C", "C", "C", "C", "C", "C", "C", "C", "C", "C", "C", "C", "C", "C", "C", "C", "C", "C", "C", "C", "C", "C", "C", "C", "C", "C", "C", "C", "C", "C", "C", "C", "C", "C", "C", "C", "C", "C", "C", "C", "C", "C", "C", "C", "C", "C", "C", "C", "C", "C", "C", "C", "C", "C", "C", "C", "C", "C", "C", "C", "C", "C", "C", "C", "C", "C", "C", "C", "C", "C", "C", "C", "C", "C", "C", "C", "C", "C", "C", "C", "C", "C", "C", "C", "C", "C", "C", "C", "C", "C", "C", "C", "C", "C", "C", "C", "N", "N", "N", "N", "N", "N", "N", "N", "N", "N", "N", "N", "Ti", "Ti", "Ti", "Ti", "Ti", "Ti", "Si", "Si", "Si", "Si", "Si", "Si", "Ti", "Ti", "Ti", "Ti", "Ti", "Ti", "Si", "Si", "Si", "Si", "Si", "Si", "Ti", "Ti", "Ti", "Ti", "Ti", "Ti", "Si", "Si", "Si", "Si", "Si", "Si", "Ti", "Ti", "Ti", "Ti", "Ti", "Ti", "Si", "Si", "Si", "Si", "Si", "Si", "Ti", "Ti", "Ti", "Ti", "Ti", "Ti"], "cartesian_positions_angstrom": [[2.404, 3.014, -11.688], [0.794, 8.875, -11.76], [-1.042, 4.03, -11.689], [-1.456, 7.999, -11.433], [1.816, 6.747, -11.252], [0.254, 2.033, -11.191], [0.615, 4.632, -9.853], [4.528, 3.291, -10.086], [-2.014, 5.73, -9.8], [-2.738, 8.78, -9.504], [0.167, 7.732, -9.536], [-1.584, 2.338, -9.536], [-0.182, 6.149, -8.634], [-1.058, 8.77, -8.508], [2.122, 3.306, -8.226], [1.758, 4.611, -8.253], [-0.372, 3.476, -8.226], [-2.678, 7.006, -8.104], [1.396, 8.091, -8.069], [4.069, 4.587, -8.11], [0.077, 0.153, -8.042], [-1.452, 4.364, -8.022], [2.427, 7.131, -7.977], [-3.712, 7.946, -7.963], [-0.02, 6.012, -7.164], [-1.222, 9.054, -7.093], [1.331, 5.276, -6.973], [2.466, 2.701, -6.943], [-0.037, 2.699, -6.913], [-3.757, 5.346, -6.888], [-2.528, 6.236, -6.886], [0.028, 9.863, -6.89], [-1.304, 5.274, -6.874], [-1.222, 1.784, -6.87], [1.269, 1.771, -6.834], [2.496, 6.231, -6.828], [-0.015, 7.115, -5.778], [-1.25, 8.017, -5.774], [2.512, 3.565, -5.669], [1.268, 4.438, -5.679], [1.236, 7.997, -5.666], [-2.507, 7.139, -5.668], [0.002, 3.574, -5.662], [3.776, 4.448, -5.64], [-1.274, 4.441, -5.621], [-5.024, 7.134, -5.627], [1.258, 0.901, -5.606], [2.506, 7.113, -5.606], [-0.006, 6.231, -4.449], [-1.254, 8.9, -4.441], [1.255, 5.344, -4.418], [2.52, 2.666, -4.412], [-2.51, 6.237, -4.406], [1.249, 8.898, -4.405], [-1.258, 5.344, -4.396], [0.006, 2.673, -4.402], [-1.26, 1.783, -4.392], [-0.003, 9.789, -4.4], [1.263, 1.783, -4.381], [2.511, 6.228, -4.382], [-2.518, 7.121, -3.147], [1.259, 8.011, -3.147], [2.518, 3.561, -3.147], [-3.777, 8.011, -3.147], [0.0, 3.561, -3.147], [3.777, 4.451, -3.147], [0.0, 7.121, -3.147], [-1.259, 4.451, -3.147], [0.0, 0.0, -3.147], [-1.259, 8.011, -3.147], [-2.518, 3.561, -3.147], [1.259, 4.451, -3.147], [-1.259, 8.902, -1.888], [-2.518, 6.231, -1.888], [3.777, 5.341, -1.888], [2.518, 2.67, -1.888], [1.259, 5.341, -1.888], [0.0, 2.67, -1.888], [-3.777, 5.341, -1.888], [0.0, 6.231, -1.888], [1.259, 1.78, -1.888], [0.0, 9.792, -1.888], [-1.259, 5.341, -1.888], [2.518, 6.231, -1.888], [0.0, 0.0, -0.629], [-1.259, 8.011, -0.629], [0.0, 3.561, -0.629], [3.777, 4.451, -0.629], [-2.518, 3.561, -0.629], [1.259, 4.451, -0.629], [-2.518, 7.121, -0.629], [1.259, 8.011, -0.629], [2.518, 3.561, -0.629], [1.259, 0.89, -0.629], [0.0, 7.121, -0.629], [-1.259, 4.451, -0.629], [1.259, 1.78, 0.629], [0.0, 9.792, 0.629], [1.259, 5.341, 0.629], [0.0, 2.67, 0.629], [-1.259, 5.341, 0.629], [2.518, 6.231, 0.629], [-1.259, 8.902, 0.629], [-2.518, 6.231, 0.629], [-1.259, 1.78, 0.629], [2.518, 2.67, 0.629], [-3.777, 5.341, 0.629], [0.0, 6.231, 0.629], [2.518, 3.561, 1.888], [1.259, 0.89, 1.888], [-2.518, 3.561, 1.888], [1.259, 4.451, 1.888], [0.0, 7.121, 1.888], [-1.259, 4.451, 1.888], [0.0, 0.0, 1.888], [-1.259, 8.011, 1.888], [0.0, 3.561, 1.888], [3.777, 4.451, 1.888], [-2.518, 7.121, 1.888], [1.259, 8.011, 1.888], [-1.259, 1.78, 3.147], [2.518, 2.67, 3.147], [-1.259, 5.341, 3.147], [2.518, 6.231, 3.147], [-3.777, 5.341, 3.147], [0.0, 6.231, 3.147], [1.259, 1.78, 3.147], [0.0, 9.792, 3.147], [1.259, 5.341, 3.147], [0.0, 2.67, 3.147], [-1.259, 8.902, 3.147], [-2.518, 6.231, 3.147], [1.26, 4.45, 4.393], [2.525, 3.565, 4.382], [-1.263, 4.448, 4.381], [-3.776, 8.008, 4.397], [0.0, 7.124, 4.4], [-0.005, 3.559, 4.402], [-1.249, 8.018, 4.407], [-2.523, 7.116, 4.406], [3.78, 4.451, 4.419], [-2.522, 3.566, 4.414], [1.25, 8.013, 4.441], [0.005, 10.685, 4.448], [2.528, 2.678, 5.605], [1.271, 1.79, 5.622], [-1.255, 5.331, 5.605], [-0.008, 6.218, 5.626], [1.262, 5.342, 5.643], [-0.004, 2.656, 5.663], [-2.529, 6.211, 5.668], [-1.237, 8.919, 5.668], [2.524, 6.228, 5.672], [3.767, 5.353, 5.681], [1.246, 8.897, 5.774], [0.014, 9.802, 5.778], [2.543, 3.56, 6.827], [-1.266, 4.463, 6.835], [1.309, 0.958, 6.876], [1.224, 4.445, 6.871], [-0.027, 7.048, 6.891], [-2.503, 7.116, 6.886], [0.038, 3.533, 6.914], [-1.275, 8.006, 6.89], [-2.463, 3.533, 6.946], [3.706, 4.516, 6.974], [1.222, 7.859, 7.093], [0.024, 0.224, 7.166], [-1.321, 5.409, 7.963], [2.61, 2.66, 7.976], [1.453, 1.867, 8.025], [-0.075, 6.078, 8.045], [0.969, 5.204, 8.109], [-2.356, 6.347, 8.105], [-1.395, 8.821, 8.072], [0.374, 2.756, 8.226], [3.28, 5.178, 8.257], [2.917, 6.486, 8.229], [1.058, 8.143, 8.508], [-4.849, 7.206, 8.637], [1.596, 3.898, 9.534], [-2.296, 4.579, 9.503], [-0.164, 9.184, 9.537], [-3.022, 7.628, 9.798], [0.519, 6.509, 10.087], [-0.608, 1.61, 9.855], [-0.243, 4.212, 11.191], [3.232, 3.06, 11.256], [-3.569, 5.372, 11.433], [1.054, 2.214, 11.691], [-0.78, 8.053, 11.766], [-2.393, 3.236, 11.696], [1.835, 4.634, 12.667], [-4.838, 7.085, 12.67], [-1.489, 5.807, 12.689], [-0.629, 2.89, 13.621], [-2.337, 8.846, 13.665], [1.03, 7.618, 13.679], [3.516, 3.999, 14.486], [-3.206, 6.369, 14.494], [0.157, 5.17, 14.501], [2.329, 5.944, 15.084], [0.639, 1.206, 15.094], [-1.044, 7.131, 15.096], [1.448, 3.482, 15.912], [-0.241, 9.414, 15.907], [-1.919, 4.666, 15.907], [-1.074, 1.701, 16.936], [-2.753, 7.638, 16.937], [0.607, 6.447, 16.933], [3.159, 2.975, 17.76], [-3.558, 5.352, 17.758], [-0.2, 4.167, 17.758], [-2.359, 3.398, 18.362], [0.995, 2.214, 18.361], [-0.681, 8.143, 18.362], [1.872, 4.672, 19.184], [-4.843, 7.048, 19.185], [-1.489, 5.863, 19.188], [-0.641, 2.894, 20.214], [-2.33, 8.826, 20.209], [1.037, 7.642, 20.213], [3.513, 3.981, 21.027], [-3.212, 6.364, 21.037], [0.162, 5.177, 21.025], [2.324, 5.94, 21.628], [0.637, 1.188, 21.634], [-1.04, 7.138, 21.619], [1.453, 3.463, 22.458], [-0.254, 9.418, 22.5], [-1.913, 4.692, 22.444], [-1.082, 1.656, 23.451], [-2.722, 7.666, 23.452], [0.602, 6.493, 23.43]]}}], "notes_on_the_results": {"notes": ["the search could add or remove atoms at the chemical potentials given, as if from a reservoir, and the interface energy includes what that gained; had the two crystals been their only source, with pure elements left over, the same cells would give 5.23 J/m², or less if those elements reacted in turn"]}, "run_times": ["structure search with the learned potential PET-MAD, 3 runs (162 to 234 atoms): 697 to 1,381 s each on 16 vCPUs (AMD EPYC, Intel Xeon).", "r²SCAN relaxation in our DFT code, 2 runs (164 to 234 atoms): 113 to 1,048 s each on 16 vCPUs (AMD EPYC, Intel Xeon).", "r²SCAN single point in our DFT code, 2 runs (164 to 234 atoms): 727 to 1,641 s each on 16 vCPUs (AMD EPYC, Intel Xeon)."]}